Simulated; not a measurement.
{"formula": "CoCrSe2", "space_group": "Pmm2", "property": "surface energy and work function", "of": {"face": "(0 0 1)", "terminations": ["Se, with CoCr at 1.43 Å beneath it as cut", "Se, with CoCr at 1.45 Å beneath it as cut"]}, "method": {"name": "r²SCAN+rVV10 on a slab", "program": "dft", "known_error": "In our r²SCAN tests on four faces of Fe and Ni, work functions were 0.25 to 1.0 eV too low, and Fe's mean surface energy matched measurement; other magnets' are untested."}, "notes": ["The slab was started in the crystal's magnetic order, and no other was tried at the face.", "The surface stress is rough: in our test on one face of a metal, it went from 0.8 to 1.9 N/m with the mesh and the thickness.", "Layers, chains or molecules can stay where the learned potential left them, with forces under the limit, so the outer atoms' moves are unsure.", "The moments are sizes, for each element's outermost atoms, however deep those lie. Each is within a sphere whose radius is about 0.4 of its atom's shortest bond, so a change in that bond at the face changes the value by that alone.", "The cut breaks no bond between nearest neighbours.", "The slab's two sides differ, so its energy and stress are their means, and any pair of numbers is in the order of the terminations.", "The slab is bare and stoichiometric. A learned potential (PET-OMat) chose its cut and starting positions, from which r²SCAN+rVV10 relaxed it, with its middle held. A reconstruction may have been missed, and no other thickness was tried.", "The remaining notes are on the crystal's structure and ground state.", "Without a U, r²SCAN+rVV10 can turn an insulating sulfide or selenide with moments into a metal, as r²SCAN did GaV₄S₈ in our tests, though most such metals had no gap in HSE06 either.", "r²SCAN+rVV10 can give a metal moments that are too large, or that the real one lacks, and can choose the wrong order.", "r²SCAN puts the magnetic metals Cr, Fe and Co too low in energy beside many of their compounds, so this crystal's energy above the hull may be too high."], "values": {"mean_surface_energy_J_per_m2": 0.18, "cleavage_energy_meV_per_A2": 22.2, "work_function_eV": [4.86, 4.88], "mean_tensile_surface_stress_averaged_over_directions_N_per_m": 0.1, "outer_atoms_move_out_from_slab_middle_A": [{"Se": 0.01}, {"Se": 0.01}], "moment_within_spheres_of_topmost_atoms_μB": [{"Co": 1.92, "Cr": 2.93}, {"Co": 1.93, "Cr": 2.93}], "their_moment_within_spheres_in_the_crystal_μB": [{"Co": 1.91, "Cr": 2.93}, {"Co": 1.91, "Cr": 2.93}]}, "structure": {"cell": {"a": 3.852, "b": 3.874, "c": 5.521}, "sites": [["Co", "1a", 0, 0, 0], ["Cr", "1d", 0.5, 0.5, 0.0043], ["Se", "1b", 0, 0.5, 0.7425], ["Se", "1c", 0.5, 0, 0.264]], "relaxed_in": "r²SCAN+rVV10", "starting_structure": "a calculated one from the Alexandria database", "slab": {"atoms": 8, "thickness_A": 11.0, "surface_cell": {"a": 3.85, "b": 3.87, "gamma": 90.0}}}, "ground_state": {"method": "r²SCAN+rVV10", "program": "dft", "energy_above_hull_meV_per_atom": 179, "magnetic_order": "antiferromagnetic"}, "notes_on_the_results": {"notes": ["The remaining notes are on the crystal's structure and ground state.", "The crystal's structure is within 0.1 Å of space group P-4m2.", "The crystal's relaxation began in space group Pm with 4 atoms in the primitive cell, and ended within 0.03 Å of the higher symmetry of space group Pmm2."]}, "run_times": {"this_property": ["The learned potential PET-OMat, first guess at the structure, which DFT may not use (8 atoms): 13 s on 4 vCPUs (AMD EPYC).", "The learned potential PET-OMat, screening and relaxations of candidate slabs (at most 96 atoms, 12 faces): 3.0 min on 16 vCPUs (Intel Xeon).", "r²SCAN+rVV10 relaxation in a fixed cell (8 atoms, 100 k-points, spin-polarised, cell with vacuum, 4 steps): 25 s on 16 vCPUs (AMD EPYC).", "r²SCAN+rVV10 single point, 2 runs (8 atoms, spin-polarised): 23 s (210 k-points, cell with vacuum) and 36 s (1,260 k-points) on 16 vCPUs (AMD EPYC).", "Together these used 71 vCPU-minutes."]}}